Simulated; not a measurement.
{"formula": "Ba6P2Br3Cl", "space_group": "C2/m", "property": "band gap", "method": {"name": "HSE06, without phonons or spin–orbit coupling", "program": "dft", "known_error": "In our tests HSE06 closed several narrow gaps, of up to 0.3 eV, and an optical one of 0.75 eV. A zero can also be false where the real crystal has a lower symmetry."}, "notes": ["The calculation keeps the crystal's symmetry, so it could miss a gap that needs orbitals or charges to order, or atoms to pair."], "values": {"band_gap_eV": 0.0}, "structure": {"cell": {"a": 20.293, "b": 4.626, "c": 9.283, "beta": 104.79}, "sites": [["Ba", "4i", 0.1642, 0, 0.6006], ["Ba", "4i", 0.1738, 0, 0.0651], ["Ba", "4i", 0.493, 0, 0.2537], ["P", "4i", 0.3373, 0, 0.1754], ["Br", "2a", 0, 0, 0], ["Br", "4i", 0.3341, 0, 0.6678], ["Cl", "2c", 0, 0, 0.5]], "relaxed_in": "r²SCAN+rVV10", "starting_structure": "a calculated one from the Alexandria database"}, "ground_state": {"method": "r²SCAN+rVV10", "program": "dft", "energy_above_hull_meV_per_atom": 18, "band_gap_eV": 0.0, "magnetic_order": "none"}, "run_times": {"this_property": ["HSE06 single point with band energies (12 atoms, 36 k-points, bands at 9 k-points): 34 s on 16 vCPUs (Intel Xeon)."]}}